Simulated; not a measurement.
{"formula": "Al2TiI6Br2", "space_group": "C2/m", "property": "effective masses", "method": {"name": "r²SCAN+U+rVV10 without spin–orbit coupling or phonons, as the bare bands' conductivity masses, averaged over each edge's carriers at 300 K", "program": "The DFT code and BoltzTraP2 26.3.1"}, "notes": ["A carrier's mass is the harmonic mean over directions.", "The distance to the next band is the least at one k-point, among the states within 0.1 eV of the edge.", "The moments are held in their order, which a real crystal may have lost at 300 K. Another order, even of nearly the same energy, can halve or double a heavy mass.", "Values are capped at 50 mₑ. A heavier mass is only rough, and the interpolation's noise can make it far too light.", "These masses can depend strongly on the U, and with the same U two codes differed by a quarter in one of our tests. Real carriers in such a crystal may hop as small polarons, which are left out.", "The remaining notes are on the crystal's structure and ground state.", "In our tests on five chlorides and bromides, the gap in r²SCAN with a U was up to 1.5 eV too narrow.", "r²SCAN+U+rVV10 can choose the wrong magnetic order, or give one to a crystal that really has none."], "caution": "Some of these results are doubtful; see the notes after them.", "structure": {"cell": {"a": 13.123, "b": 9.782, "c": 6.52, "beta": 96.51}, "sites": [["Al", "4i", 0.1951, 0, 0.6324], ["Ti", "2a", 0, 0, 0], ["I", "4i", 0.3833, 0, 0.7463], ["I", "8j", 0.1026, 0.206, 0.7681], ["Br", "4i", 0.1774, 0, 0.2694]], "relaxed_in": "r²SCAN+U+rVV10 (U = 1.4 eV on Ti)", "starting_structure": "a calculated one from the Open Quantum Materials Database"}, "values": {"electron_mass_mₑ": "over 50", "electron_masses_by_direction_mₑ": {"at 8° from [10−1]": "over 50", "along b": "over 50", "at 29° from [101]": "over 50"}, "electron_density_of_states_mass_mₑ": 15, "effective_density_of_conduction_states_at_300_K_per_cm3": 1.5e+21, "distance_to_the_next_conduction_band_of_its_spin_eV": 0.36, "hole_mass_mₑ": "over 50", "hole_masses_by_direction_mₑ": {"at 3° from c": 31, "at 3° from the normal to the bc plane": "over 50", "along b": "over 50"}, "hole_density_of_states_mass_mₑ": 13, "effective_density_of_valence_states_at_300_K_per_cm3": 1.2e+21, "distance_to_the_next_valence_band_of_its_spin_eV": 0.09}, "ground_state": {"method": "r²SCAN+U+rVV10", "program": "dft", "energy_above_hull_meV_per_atom": 0, "magnetic_order": "antiferromagnetic"}, "notes_on_the_results": {"notes": ["Electrons: 150 mₑ at 8° from [10−1], 190 along b and 240 at 29° from [101], with a harmonic mean of 190. Their density-of-states mass, with all bands and valleys, is 15.5 mₑ. At the edge's own wavevector, the next band of its spin lies 0.36 eV higher. Among the states within 0.1 eV of the edge, that vertical distance is no smaller.", "Holes: 31.4 mₑ at 3° from c, 70 at 3° from the normal to the bc plane and 91 along b, with a harmonic mean of 52. Their density-of-states mass, with all bands and valleys, is 13.4 mₑ. At the edge's own wavevector, the next band of its spin lies 0.16 eV lower. Among the states within 0.1 eV of the edge, that vertical distance falls to about 0.09 eV.", "The magnetic cell is twice as large as the crystal's primitive cell. That folds the bands, so the next band can be the same one, brought from another wavevector."], "on_the_method": {"known_error": "We have no test on magnets or on bands as narrow as its electrons' and holes', whose masses depend strongly on the functional and the U, and whose real carriers often hop as small polarons."}}, "run_times": {"this_property": ["r²SCAN+U+rVV10 single point with band energies, 5 runs (22 atoms, 48 k-points, spin-polarised): from 58 s (bands at 1 k-point) to 7.3 min (bands at 320 k-points) on 16 vCPUs (Intel Xeon), summing to 17 min.", "BoltzTraP2, band interpolation and Boltzmann transport (22 atoms, 8 bands, 52 irreducible k-points): 2 s on 4 vCPUs (AMD EPYC).", "Together these used 4.5 vCPU-hours."]}}